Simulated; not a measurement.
{"formula": "SrAgTeBr", "space_group": "R-3m", "property": "relaxed structure and formation energy", "method": {"name": "r²SCAN+rVV10", "program": "dft", "known_error": "On layered crystals in our tests, it missed measured formation enthalpies by 0.08 eV per atom and volumes by 1.9% on average. Its competing phases and elements may have used any of our builds. Put on one zero, their energies agreed within 0.13 meV per atom in nine of ten, but about one magnetic run in fifty ended in another state."}, "notes": ["A learned potential took the relaxation's first steps, and DFT finished it. No distortion of lower symmetry was looked for, except any that an order of spins or orbitals brings, so the crystal may be unstable against one.", "The values with spin–orbit coupling rest on a further run, with no atom moved. All the others leave it out.", "The hull is built from a list of measured and predicted phases of these elements, in the same method. Most of those were relaxed by a learned potential and then loosely by DFT, which in a few left the potential's cell as it was.", "In our tests the cohesive energies of 22 transition metals missed by 0.4 eV per atom on average, and a compound carries its elements' errors in proportion.", "Our list of phases has no other structure of this formula, so none was compared.", "r²SCAN+rVV10 puts Cu's and Ag's filled d levels too high, so such a compound's gap is typically 0.6 to 1.1 eV too narrow, and can close.", "With spin–orbit coupling a gap in r²SCAN+rVV10 is usually too narrow, so it needn't be nearer the real one than the gap without."], "values": {"formation_energy_eV_per_atom": -1.413, "energy_above_hull_meV_per_atom": 37, "cohesive_energy_eV_per_atom": 3.69, "band_gap_eV": 2.08, "gap_is_direct": true, "least_direct_gap_eV": 2.08, "density_g_per_cm3": 5.36, "volume_Å3_per_atom": 31.19, "magnetic_order": "none", "formation_energy_with_spin_orbit_eV_per_atom": -1.406, "band_gap_with_spin_orbit_eV": 1.88, "least_direct_gap_with_spin_orbit_eV": 1.88, "dimensions_of_bonding": 2, "is_polar": false, "nearest_neighbours_Å": {"Ag–Te": 2.86, "Sr–Br": 3.06}, "neighbours": {"Ag": "4 Te (1 at 2.86 and 3 at 2.88 Å) and 3 Ag at 3.26 Å [AgTe₄ tetrahedron]", "Sr": "3 Br at 3.06 Å and 3 Te at 3.31 Å [SrBr₃Te₃ octahedron, angles 85 to 100°]", "Te": "4 Ag (1 at 2.86 and 3 at 2.88 Å) and 3 Sr at 3.31 Å", "Br": "3 Sr at 3.06 Å"}, "shortest_distances_of_other_pairs_Å": {"Ag–Sr": 3.98}, "lowest_mixture_of_other_formulas": [{"formula": "Ag2Te", "space_group": "P2_1/c", "share_of_atoms": 0.375, "formation_energy_eV_per_atom": -0.081, "structure_is_from": "the Materials Project"}, {"formula": "SrBr2", "space_group": "P4/n", "share_of_atoms": 0.375, "formation_energy_eV_per_atom": -2.424, "structure_is_from": "the Materials Project"}, {"formula": "SrTe", "space_group": "Fm-3m", "share_of_atoms": 0.25, "formation_energy_eV_per_atom": -2.04, "structure_is_from": "the Materials Project"}], "energy_above_that_mixture_meV_per_atom": 37}, "structure": {"cell": {"a": 4.664, "c": 39.734}, "sites": [["Ag", "6c", 0, 0, 0.1899], ["Sr", "6c", 0, 0, 0.4029], ["Te", "6c", 0, 0, 0.1179], ["Br", "6c", 0, 0, 0.3]], "relaxed_in": "r²SCAN+rVV10", "before_relaxation": {"source": "a calculated one from the Alexandria database", "space_group": "R-3m", "cell": {"a": 4.705, "c": 42.081}, "sites": [["Ag", "6c", 0, 0, 0.1895], ["Sr", "6c", 0, 0, 0.4074], ["Te", "6c", 0, 0, 0.1203], ["Br", "6c", 0, 0, 0.2947]]}}, "notes_on_the_results": {"notes": ["Through its 4 Te, Ag shares edges with 3 Ag and 3 Sr, and corners with 6 Ag (Ag–Te–Ag 108°) and 6 Sr. Through its 3 Te and 3 Br, Sr shares edges with 3 Ag and 6 Sr, and corners with 6 Ag.", "The strongest bonds, judged by their lengths, form layers, and the shortest contact between those is Br–Br at 3.77 Å.", "The formation energy is relative to fcc Ag, fcc Sr (ferromagnetic in r²SCAN+rVV10, unlike the real metal; the moments lower that metal by about 8 meV per Sr atom), trigonal Te and solid Br₂.", "No moments survive from a start with parallel spins.", "The band gap is direct, at Γ."]}, "run_times": {"relaxation_and_ground_state": ["The learned potential PET-MAD, first guess at the structure, which DFT may not use (8 atoms): 21 s on 4 vCPUs (AMD EPYC).", "r²SCAN+rVV10 single point, 2 runs (8 atoms, 49 k-points): 5 s and 7 s (spin-polarised) on 4 vCPUs (AMD EPYC).", "r²SCAN+rVV10 relaxation (8 atoms, 49 k-points, 7 steps): 10 s on 4 vCPUs (AMD EPYC).", "r²SCAN+rVV10 relaxation (8 atoms, 169 k-points, 4 steps): 13 s on 16 vCPUs (Intel Xeon).", "r²SCAN+rVV10 single point with band energies, 2 runs (8 atoms, 49 k-points): 5 s (bands at 3 k-points) and 10 s (bands at 48 k-points) on 4 vCPUs (AMD EPYC).", "r²SCAN+rVV10+SOC single point with band energies, 2 runs (8 atoms, 49 k-points): 4 s (bands at 6 k-points) and 13 s (with a search for the band edges over many further k-points) on 16 vCPUs.", "Together these used 12 vCPU-minutes."]}}